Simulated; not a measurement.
{"formula": "Sr(VO)2(PO4)2", "space_group": "Fdd2", "property": "spontaneous polarisation and its reversal", "method": {"name": "r²SCAN+U (U = 1 eV on V), by the Berry phase along a path from a relaxed non-polar structure, at 0 K", "program": "The DFT code, with our own scripts for that structure, the path, the branch and the barrier", "known_error": "In our tests on 22 ferroelectric phases, the polarisation at 0 K was typically 28% from the one measured at finite temperature and usually too high, by half or more in all five with barriers under 5 meV per atom. At worst it was 6.6 times the measured one in SrBi₂Ta₂O₉ and 3.5 times in Sn₂P₂S₆, or 1.9 and 2.3 times other published values, which we took up only after seeing those misses. No measurement tests the barrier or the field."}, "notes": ["The polarisation is the change from the reference, a non-polar structure halfway to the reversed crystal, on the one branch that the Berry phase follows over 5 points of a path from there to the crystal, which are interpolated and not relaxed. It is the charge that this route carries, and one that moves other atoms, or turns whole molecules, can give another size or the opposite sign.", "The reference is the top of the path. Another route could be easier.", "The remaining notes are on the crystal's structure and ground state.", "r²SCAN+U can choose the wrong magnetic order, or give one to a crystal that really has none.", "A U can give moments to a compound with one d electron that really has none, as it does the metal SrVO₃, and VO₂, whose ions really pair."], "caution": "Some of these results are doubtful; see the notes after them.", "values": {"spontaneous_polarisation_μC_per_cm2": 20.0, "switching_barrier_upper_bound_meV_per_atom": 18.5, "polar_well_depth_upper_bound_meV_per_atom": null, "ideal_switching_field_upper_bound_MV_per_cm": null, "its_components_along_the_axes_μC_per_cm2": {"c": -20.0}, "quanta_between_branches_μC_per_cm2": {"c": 33.7}, "shifts_along_the_polarisation_Å": {"Sr": -0.03, "V": 0.11, "P": 0.0, "O1": 0.01, "O2": -0.01, "O3": -0.01, "O4": 0.05, "O5": -0.05}, "reference_band_gap_eV": 0.83, "reference_energy_above_the_crystal_meV_per_atom": null, "reference_structure": {"space_group": "Fddd", "origin_choice": 2, "cell": {"a": 7.332, "b": 11.49, "c": 16.112}, "sites": [["Sr", "8a", 0.125, 0.125, 0.125], ["V", "16d", 0.5, 0.5, 0.5], ["P", "16g", 0.125, 0.125, 0.3335], ["O", "16g", 0.125, 0.125, 0.5354], ["O", "32h", 0.0441, 0.368, 0.5271], ["O", "32h", 0.1221, 0.0171, 0.8597]]}}, "structure": {"cell": {"a": 11.893, "b": 15.986, "c": 7.257}, "sites": [["Sr", "8a", 0, 0, 0], ["V", "16b", 0.1108, 0.1185, 0.6051], ["P", "16b", 0.0002, 0.2094, 0.9948], ["O", "16b", 0.002, 0.0841, 0.4932], ["O", "16b", 0.0103, 0.1511, 0.8272], ["O", "16b", 0.0132, 0.3469, 0.6657], ["O", "16b", 0.103, 0.2324, 0.4849], ["O", "16b", 0.1056, 0.2654, 0.0053]], "relaxed_in": "r²SCAN+U (U = 1 eV on V)", "starting_structure": "a measured one from the Crystallography Open Database"}, "ground_state": {"method": "r²SCAN+U", "program": "dft", "energy_above_hull_meV_per_atom": 0, "magnetic_order": "ferromagnetic", "kind_of_order_is_decided_in_this_method": false}, "notes_on_the_results": {"notes": ["Relaxed with its symmetry held, the reference came out 18.5 meV per atom above the crystal. It is given with its own axes, origin and order of sites.", "The shifts of the crystal's sites run from the reference to the crystal, and are measured from the mean of the O atoms. The largest shift in any direction is 0.23 Å, of V.", "The ideal field, which is too unsure to be given as a value, came out as 21.1 MV/cm, from the path's steepest slope of the energy against the polarisation, with the whole crystal turning over at once. Real crystals switch at far lower fields, by moving the walls between domains, if they don't break down first.", "The path has a gap at every point that was calculated.", "With a U this crystal's electrons have several states, which weren't searched again in the reference. That could therefore lie lower, so its energy, the well's depth and the field aren't given as values.", "The remaining notes are on the crystal's structure and ground state.", "The magnetic order is undecided, since the lowest states are too close to rank with confidence.", "The gap depends on the order: in r²SCAN+U and on the same k-points, another state, with opposed spins and no net moment, has a gap that is 0.12 eV wider."]}, "run_times": {"this_property": ["r²SCAN+U relaxation, 2 runs (30 atoms, spin-polarised): 50 s (63 k-points, 2 steps) and 2.1 min (32 k-points, 9 steps) on 16 vCPUs (AMD EPYC).", "r²SCAN+U single point (30 atoms, 135 k-points, spin-polarised): 34 s on 16 vCPUs (AMD EPYC).", "r²SCAN+U single point with band energies, 2 runs (30 atoms, 135 k-points, spin-polarised): 30 s (bands at 4 k-points) and 74 s (bands at 77 k-points) on 16 vCPUs (AMD EPYC).", "r²SCAN+U single point with Berry-phase polarisation, 5 runs (30 atoms, 4×4×4 k-mesh, spin-polarised): 73 s to 2.0 min each on 16 vCPUs (AMD EPYC), summing to 7.9 min.", "Together these used 3.5 vCPU-hours."]}}